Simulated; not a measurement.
{"formula": "NbFeSb", "space_group": "F-43m", "property": "Raman spectrum", "method": {"name": "harmonic modes at Γ, from force constants, Born charges and Raman tensors by perturbation theory in r²SCAN, with Placzek's formula for a powder's areas at 532 nm and 300 K, off resonance", "program": "The DFT code, with our own scripts for the modes, their symmetries and their areas", "known_error": "In our tests on 40 insulators, half of 110 measured Raman lines were met within 1.4%, and nine in ten within 7%; the line of largest area was the one that is measured strongest in 8 of 10 crystals (whose spectra we took from memory), and no efficiency was set against a measured one."}, "notes": ["Strongest means of largest area. Widths aren't calculated, and a narrow line may stand taller.", "Only a few kinds of bond are examined in naming a mode's motion, so it may also stretch others.", "The values leave out spin–orbit coupling."], "caution": "Some of these results are doubtful; see the notes after them.", "structure": {"cell": {"a": 5.925}, "sites": [["Nb", "4a", 0, 0, 0], ["Fe", "4c", 0.25, 0.25, 0.25], ["Sb", "4b", 0.5, 0.5, 0.5]], "relaxed_in": "r²SCAN", "starting_structure": "a calculated one from the Materials Project"}, "values": {"lines_allowed_by_symmetry": 2, "strongest_line_cm-1": 209, "strongest_line_percent_of_area": 73, "strongest_line_efficiency_1e-9_per_cm_per_sr": 9600, "total_efficiency_1e-9_per_cm_per_sr": 13000, "lines": [{"frequency_cm-1": 209, "symmetry": "T2", "area_percent_of_strongest": 100, "kinetic_energy_and_motion": "Nb 58%, Sb 42%"}, {"frequency_cm-1": 266, "symmetry": "T2", "area_percent_of_strongest": 37, "kinetic_energy_and_motion": "Fe 79%; stretches Fe–Sb"}], "optical_modes_by_where_symmetry_allows_them": {"Raman and infrared": "2T2"}, "mean_electronic_permittivity": 22.03}, "ground_state": {"method": "r²SCAN", "program": "dft", "energy_above_hull_meV_per_atom": 0, "magnetic_order": "none"}, "notes_on_the_results": {"notes": ["With a least direct gap of only 1.39 eV in r²SCAN, the Raman strengths are rough, and in our test a gap of 1.2 eV gave ZnO the wrong strongest line. They grow fast as a gap narrows, so any error in the gap shows in them, and a laser of 2.33 eV that is near the real gap, or above it, gives other strengths, by resonance.", "Polar modes are given at their transverse frequencies, with only the Raman area that is scattered within about 15 cm⁻¹ of those. Their longitudinal and oblique waves scatter at other frequencies, up to 358 cm⁻¹, and are left out of the lines, the total and the shares.", "A separate calculation of its harmonic spectrum, by frozen waves, found no imaginary mode at its own wavevectors.", "The remaining notes are on the crystal's structure and ground state.", "Without spin–orbit coupling, a narrow gap in r²SCAN of a compound of Sb, Te, Hg or Tl can be too wide as well as too narrow."]}, "run_times": {"this_property": ["r²SCAN DFPT Γ-point phonons, permittivity and Born charges with their ground state (3 atoms, 432 k-points, further k-points of its own for the field's response): 15 s on 4 vCPUs (AMD EPYC).", "r²SCAN DFPT Raman tensors and χ⁽²⁾ with their ground state (3 atoms, 6×6×6 k-mesh, 8×8×8 k-mesh for the density and further k-points of its own for the field's response): 12 s on 16 vCPUs (Intel Xeon).", "Together these used 4.2 vCPU-minutes."]}}